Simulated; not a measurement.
{"what": "Modifying a surface, as before an etch: added HF, on AlN(10-10), with one F on each top Al and one H on each top N", "coverage": "1 HF molecule in the cell, which is 1.1 per nm², or 1/6 for each (1×1) cell of the unreconstructed face", "series": "The coverage changes, through 1, 2, 4, 6 and 8 in the cell.", "method": "Plane-wave PAW DFT in our DFT code, with a smooth cutoff centred on 570 eV, a Γ-centred 2×2 mesh, a dipole correction, and Gaussian smearing of 0.02 eV, extrapolated to zero. Slabs and gases were relaxed in r²SCAN+rVV10. RPBE, rev-vdW-DF2 and HSE06 are single points on the r²SCAN+rVV10 structures and lattice, and of those only rev-vdW-DF2 has dispersion. The cell keeps the untreated lattice, so a modified layer can be strained. Energies have no zero-point, thermal or spin–orbit terms, and none is a barrier. Each slab's energy had a search for lower electronic states, spin-polarised ones included (a lighter one in HSE06). Each gas is the lowest of a few shapes, in each functional's own lowest spin, which needn't be the measured ground state.", "starting_surface": "Al₄₈F₁₂H₁₂N₄₈, over 92.6 Å². The slab was cut from the bulk crystal, with 4 bilayers and the same ending on its back. That and the lowest 2 bilayers are held. The best arrangements from annealing with the learned potential PET-MAD-S were at most 0.01 eV lower in DFT.", "search": "Basin hopping with short anneals, on the learned potentials PET-MAD-XS and PET-MAD-S (1.6), which have no spin, tried 5,026 structures, with the added atoms on the surface, in its bonds and beneath it. The lowest structures on like materials and at a neighbouring coverage (after a further search) were also tried here, first on a learned potential. The surface's own atoms could move, but none was added or lost. A structure didn't count if a molecule had come off (but for a hydride that hydrogen bonds hold), if two like added atoms had bonded, if one lay among the held atoms, or if it stood over 6 Å above the starting top. DFT calculated 13 of them and relaxed 9, with PET-MAD-S choosing the optimiser's steps. The lowest in this cell needn't be the real surface's form, nor one that it can reach.", "known_errors": "This surface's values haven't been checked against measurements. On elemental metals, r²SCAN+rVV10 overbound 14 measured adatoms by a mean 12% of their bonds (0.41 eV), and RPBE erred by 5%. Against nine measured enthalpies of reactions among main-group gases, the bare electronic energies were off by a mean 2% (0.16 eV) in r²SCAN+rVV10, 8% in RPBE, 5% in rev-vdW-DF2 and 2% in HSE06. Against four of tungsten's fluorides, which also lack spin–orbit coupling, r²SCAN+rVV10 overbound by a mean 7% (0.9 eV). Removal energies haven't been checked against measurements, and aren't etch rates. They can jump by several eV between coverages, with how well the hole heals. Of about 1,600 whose remaining atoms another calculation also reached, a fifth were over 10% lower with the rest in its lowest known form. RPBE's removal energies can be far below the others'. In one test each on Si, TiN and HfO₂, relaxing the slabs in RPBE at its own volume raised them by 1, 5 and 19% (up to 0.65 eV), which closed under a fifth of that difference. A second search, twice as hard and from another seed, ended over 0.05 eV a cell above or below the first in 3 of 78 plain overlayers, and in 33 of 76 rebuilt layers. Those 33 differed by a median 3% of the mean reaction energy (0.04 eV), and four by over 10%. On the same structures and one k-point, VASP differed from our DFT code by a mean 0.7% in both 173 reaction energies (0.01 eV) and 100 removal energies (0.03 eV).", "lowest_structure_in_r²SCAN+rVV10": "The added atoms lie on the surface, and break none of its back bonds. Still whole: 1 of the 1 HF.", "reaction_energies_eV (negative is downhill)": [{"reaction": "HF(g) → HF(surface, split or whole)", "mean_from_the_starting_surface": {"r²SCAN+rVV10": -0.56, "RPBE": -0.15, "rev-vdW-DF2": -0.45, "HSE06": -0.36}, "methods_on_its_sign": "they agree"}], "taking_off_an_atom": {"about": "The energy to take one atom of the surface into the gas, alone or with ligands from within 5 Å. PET-MAD-S ranked up to 12 unlike atoms that have enough within that reach, mostly with only their own and the nearest others, and DFT relaxed what the easiest of those left behind. That had no further search, so each value is an upper bound on its reaction's energy in this cell. A lone atom was taken from a modified site. Bonds and moves are net changes, since a like atom can drop into the hole. Only these products were tried.", "from_this_surface": [{"leaves_as": "AlF₃(g)", "its_unpaired_electrons_in_r²SCAN+rVV10": 0, "energy_eV": {"r²SCAN+rVV10": 4.26, "RPBE": 2.84, "rev-vdW-DF2": 3.79, "HSE06": 3.65}, "methods_on_the_sign": "they agree", "bonds_cut": {"Al–N": 3, "Al–F": 1, "F–H": 1}, "net_bonds_gained_by_the_rest": {"N–H": 1}, "its_ligands": "It had 1 of its 3 ligands, and took 2 from other atoms.", "atoms_tried": 10, "largest_move_of_the_rest_Å": 3.43}, {"leaves_as": "NH₃(g)", "its_unpaired_electrons_in_r²SCAN+rVV10": 0, "energy_eV": {"r²SCAN+rVV10": 2.46, "RPBE": 1.72, "rev-vdW-DF2": 2.29, "HSE06": 2.28}, "methods_on_the_sign": "they agree", "bonds_cut": {"Al–N": 3, "N–H": 1, "F–H": 1}, "net_bonds_gained_by_the_rest": {"Al–F": 3}, "its_ligands": "It had 1 of its 3 ligands, and took 2 from other atoms.", "atoms_tried": 6, "largest_move_of_the_rest_Å": 3.09}]}, "the_modified_layer": {"about": "All in r²SCAN+rVV10, as means over each group. For the surface's own atoms, two numbers are the values before and after the modification. Bonds are judged by distance. A back bond joins two of the starting surface's atoms, other than H and terminal groups, and counts as broken once it's 25% longer or another atom has gone into it. ICOHP (more negative for a stronger covalent bond, and not a bond energy) and the bond order ICOBI come from our DFT code's own, still provisional projection, and compare only between bonds of the same elements. Bader's charges are left out where their basins are in doubt. Löwdin's depend on the projection, and show only trends.", "added_atoms": [{"atoms": "1 F, bonded to 1 H", "height_over_those_Å": 0.03, "Bader_charge_e": -0.76, "Löwdin_charge_e": -0.45, "F–H": {"length_Å": 0.94, "ICOHP_eV": -9.37, "ICOBI": 0.67}}, {"atoms": "1 H, bonded to 1 F", "height_over_those_Å": -0.03, "Bader_charge_e": 0.75, "Löwdin_charge_e": 0.5, "H–F": {"length_Å": 0.94, "ICOHP_eV": -9.37, "ICOBI": 0.67}}], "lowest_and_highest_added_atom_over_the_starting_top_Å": [0.84, 0.88], "mean_distance_to_the_nearest_like_added_atom_Å": {"F": 9.95, "H": 9.95}, "broken_back_bonds_in_the_cell": 0, "held_by_hydrogen_bonds_alone": {"HF": 1}}, "levels_eV": {"about": "The edges are the highest filled and lowest empty levels on the mesh, from the vacuum over the top face. The whole slab's are often states of its untreated back, so the upper half's take only levels with a third or more of their weight above about the starting slab's middle, and can jump by 1 eV or more as a level crosses that share. They are a thin slab's, which may be surface states, and aren't the bulk's ionisation energy or electron affinity.", "edges": {"r²SCAN+rVV10": {"before": {"whole_slab": [-8.54, -3.28], "upper_half": [-8.54, -3.28]}, "after": {"whole_slab": [-8.56, -3.3], "upper_half": [-8.56, -3.3]}}, "HSE06": {"before": {"whole_slab": [-9.17, -3.14], "upper_half": [-9.17, -3.14]}, "after": {"whole_slab": [-9.2, -3.16], "upper_half": [-9.2, -3.16]}}}, "rise_of_the_vacuum_level_over_the_held_atoms'_potential": {"r²SCAN+rVV10": 0.02, "RPBE": 0.03, "rev-vdW-DF2": 0.02, "HSE06": 0.03}}, "other_structures": {"others_that_r²SCAN+rVV10_relaxed_to_within_0.01_to_0.2_eV_a_cell": 3, "some_with_other_sites_or_bonds (which needn't be the next lowest)": [{"r²SCAN+rVV10_energy_above_this_one_eV_a_cell": 0.01, "added_atoms": "1 F bonded to 1 Al; 1 H bonded to 1 N. Broken bonds of the surface's own: 3. New ones: 1."}]}, "structure": {"about": "Relaxed in r²SCAN+rVV10, in Cartesian Å, and without its 84 deepest atoms.", "cell": [[10.556, 0.0, 0.0], [-4.685, 8.773, 0.0], [0.0, 0.0, 32.0]], "added": ["F 0.60 5.88 14.96", "H 0.37 6.79 14.92"], "others": ["F 0.77 8.30 14.13", "F -1.86 6.85 14.10", "F 8.27 0.90 14.08", "F 5.98 5.31 14.08", "F 0.49 2.35 14.07", "F 3.25 3.82 14.06", "H -0.79 4.89 13.46", "H 1.88 6.25 13.45", "H 6.96 3.43 13.44", "H 4.63 7.82 13.44", "H 1.49 0.51 13.43", "H 4.22 1.98 13.43", "Al 8.02 1.44 12.53", "Al 0.21 2.90 12.53", "Al 5.69 5.83 12.53", "Al -2.14 7.30 12.52", "Al 0.59 8.76 12.52", "Al 2.95 4.36 12.52", "N -0.68 4.57 12.49", "N 7.13 3.11 12.48", "N 4.80 7.50 12.48", "N 4.39 1.66 12.47", "N 1.66 0.19 12.47", "N 2.06 6.03 12.47", "Al -2.35 4.41 11.64", "Al 3.12 7.33 11.63", "Al 0.39 5.86 11.63", "Al 10.54 0.02 11.63", "Al 5.47 2.95 11.63", "N 6.92 0.21 11.63", "Al 2.72 1.49 11.62", "N -3.23 6.06 11.62", "N -0.50 7.52 11.62", "N 9.66 1.68 11.62", "N 4.59 4.60 11.61", "N 1.84 3.14 11.61"]}, "run_times": ["r²SCAN+rVV10 relaxation of the starting surface in our DFT code, with other functionals' single points (120 atoms): 340 s on 16 vCPUs (AMD EPYC).", "r²SCAN+rVV10 relaxations of a gas in our DFT code, with other functionals' single points, 3 runs (2 to 4 atoms): 56 to 1,851 s each on 8 vCPUs (AMD EPYC).", "relaxations with the treatment undone, on the learned potential PET-MAD-S (1.6): 40 s on 16 vCPUs (AMD EPYC 9755).", "HSE06 single points in our DFT code, from r²SCAN+rVV10's states, 2 runs (120 to 122 atoms): 634 to 702 s each on 32 vCPUs (AMD EPYC, AMD EPYC 9755).", "basin hopping on the learned potentials PET-MAD-XS and PET-MAD-S (1.6), 3 runs (122 atoms): 1,323 to 1,638 s each on 16 vCPUs (AMD EPYC).", "r²SCAN+rVV10 relaxations of a coverage's candidates in our DFT code, with other functionals' single points (122 atoms): 1,682 s on 16 vCPUs (Intel Xeon).", "relaxations with a learned potential, and not DFT, 2 runs (122 atoms): 1 to 2 s each on one shared H100.", "r²SCAN+rVV10 relaxations of the surfaces that products leave behind, in our DFT code, with other functionals' single points (118 atoms): 656 s on 16 vCPUs (AMD EPYC)."]}